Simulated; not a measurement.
{"formula": "HgCd2S3", "space_group": "Cc", "property": "point defect", "of": {"defect": "Cd on Hg's site"}, "method": {"name": "r²SCAN+rVV10 supercell at one k-point, searched from several starting structures in PBEsol, corrected for its size, and set against HSE06's band edges", "program": "VASP 6.6.1, with our DFT code for the band edges and the permittivity, and pydefect 0.10.1 for the correction", "known_error": "This sort of defect wasn't checked systematically, but donors' levels deeper than 0.1 eV were 0.4 eV from measured ones on average, and anion vacancies' 0.6 eV; formation energies were 0.5 eV off for Schottky and Frenkel pairs, nearly all in halides, and a like calculation of neutral oxygen vacancies was 0.8 eV off."}, "notes": ["Charges from +2 to −2 were calculated, in a supercell of 48 atoms whose images lie 11.0 Å apart. There, at one mean-value k-point, away from Γ, VASP relaxed 14 defect structures with PBEsol, and then, with r²SCAN+rVV10, the best at each charge that the defect held. A relaxation stops, often at its first step in the second functional, once it is predicted to gain under 4 meV more in the first or 8 meV in the second, and that gain is counted. One that runs out of steps may have up to 50 meV left. The size correction (after Kumagai and Oba) uses a static permittivity of 11.8 to 12.6 by axis.", "An electron that might trap itself beside it wasn't sought. Only the nearest neighbours are listed, so longer bonds may be left out.", "The remaining notes are on the crystal's structure and ground state.", "Without spin–orbit coupling, a narrow gap in r²SCAN+rVV10 of a compound of Sb, Te, Hg or Tl can be too wide as well as too narrow."], "structure": {"cell": {"a": 7.182, "b": 12.436, "c": 7.188, "beta": 109.53}, "sites": [["Hg", "4a", 0, 0.0841, 0], ["Cd", "4a", 0.0001, 0.25, 0.5002], ["Cd", "4a", 0.4985, 0.0829, 0.5002], ["S", "4a", 0.3729, 0.4159, 0.123], ["S", "4a", 0.3739, 0.2483, 0.6266], ["S", "4a", 0.3774, 0.0837, 0.1266]], "relaxed_in": "r²SCAN+rVV10", "starting_structure": "a calculated one from the Alexandria database"}, "values": {"host_band_gap_eV": 1.52, "stable_charges": [0], "transition_levels": [], "formation_energy_with_fermi_level_at_valence_band_top_eV": {"+2": 0.89, "0": -0.09}, "formation_energy_with_fermi_level_in_mid_gap_eV": -0.09, "growth_for_these_energies": {"favours_the_defect": "most", "chemical_potentials_from_elements_at_0_K_eV": {"Cd": -1.57, "Hg": -0.48}, "in_equilibrium_with": ["the phases into which the crystal would decompose, in its place", "solid CdS from the Materials Project"]}}, "ground_state": {"method": "r²SCAN+rVV10", "program": "our DFT code", "energy_above_hull_meV_per_atom": 18, "magnetic_order": "none"}, "notes_on_the_results": {"notes": ["Aligned by the mean electrostatic potential, HSE06's valence-band top lies 0.35 eV below r²SCAN+rVV10's, and its conduction-band bottom 0.28 eV above r²SCAN+rVV10's, whose gap is 0.89 eV with the supercell's settings. These values leave out spin–orbit coupling, which hardly changes the ground state's gap. Unless it is said below, a deep level stays put while those edges move, so its depth changes by that edge's shift.", "The defect is neutral at every Fermi level, with no level in the gap. No positive state was found to be stable in the gap (though the crossing (+2/0) lies only 0.49 eV inside the valence band).", "At a charge of 0, it has 4 S at 2.54 Å, where Hg had 4 S at 2.56 Å.", "These energies put the crystal 18 meV per atom above its competing phases of other formulas, which is within the functional's error, so it is taken as level with them, which narrows the chemical potentials' range or fixes them.", "When neutral it costs about nothing, so it mixes freely with the host."]}, "run_times": {"this_property": ["Our DFT code, r²SCAN single point, 2 runs (12 atoms): 10 s (32 k-points) and 32 s (135 k-points) on 4 vCPUs (AMD EPYC).", "Our DFT code, r²SCAN single point with band energies (12 atoms, 84 k-points, bands at 150 k-points): 22 s on 16 vCPUs (AMD EPYC).", "Our DFT code, r²SCAN single point with band energies, 2 runs (12 atoms): 18 s (4×4×4 k-mesh, bands at 4 k-points) and 33 s (84 k-points, bands at 5 k-points) on 4 vCPUs (AMD EPYC).", "Our DFT code, HSE06 single point (12 atoms, 63 k-points): 2.4 min on 16 vCPUs (AMD EPYC).", "Our DFT code, r²SCAN DFPT Γ-point phonons, permittivity and Born charges with their ground state (12 atoms, 84 k-points, 288-point k-mesh for the density and further k-points of its own for the field's response): 5.0 min on 16 vCPUs (AMD EPYC).", "pydefect, finite-size charge corrections, 13 runs: 2 to 3 s each on 4 vCPUs, summing to 31 s.", "Its runs, timed or not, include those on the perfect crystal, and any on an element, but not those behind its hull of competing phases."]}}